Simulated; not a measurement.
{"series": "The resistance of grain boundaries in RhAl (CsCl type): symmetric tilt about [11-2]", "what_changes": "the tilt angle, which is 0° on (1-10). A member keeps its usual name, which may be another description of the same boundary.", "about": "These values are gathered from the members' own records, and the series may have further members that aren't given here. A pair of members is compared in the methods that have both. The methods disagree on it if two put it in opposite orders, each by more than any stated margin, and it's otherwise too close to tell if one is within that margin. Signs are counted likewise. A percentage is null where the mean size is within the margin. Agreement between methods doesn't show that they're right.", "quantities": [{"quantity": "the specific resistance at 300 K, in fΩ m²", "methods_and_checks": ["Landauer transmission from plane-wave DFT, in r²SCAN, PBEsol and LAK (the meta-GGA of Lebeda, Aschebrock and Kümmel), across one flat, ordered boundary that r²SCAN relaxed from potentials' proposals. The resistance leaves out the perfect crystals' ballistic one. We found no usable measurement of the resistance of a boundary or fault in such a compound. On elemental metals' clean boundaries this method missed its lab check, as in earlier studies, since real polycrystals resisted up to several times as much."], "members": [{"member": "Σ75 (7-51)[11-2] symmetric tilt boundary, at 23.1°", "r²SCAN": 2.91, "PBEsol": 2.8, "LAK": 3.13}, {"member": "Σ53 (6-41)[11-2] symmetric tilt boundary, at 27.5°", "note": "In the transmission's longer slab r²SCAN leaves a force of 0.12 eV/Å on a relaxed atom.", "r²SCAN": 3.5, "PBEsol": 3.35, "LAK": 3.77}, {"member": "Σ21 (4-21)[11-2] symmetric tilt boundary, at 44.4°", "note": "In the transmission's longer slab r²SCAN leaves a force of 0.12 eV/Å on a relaxed atom.", "r²SCAN": 3.91, "PBEsol": 3.73, "LAK": 4.21}, {"member": "Σ31 (7-32)[11-2] symmetric tilt boundary, at 52.2°", "note": "In the transmission's longer slab r²SCAN leaves a force of 0.11 eV/Å on a relaxed atom.", "r²SCAN": 3.67, "PBEsol": 3.51, "LAK": 3.97}, {"member": "Σ11 (113)[1-10] symmetric tilt boundary, at 63.0°", "note": "In the transmission's longer slab r²SCAN leaves a force of 0.11 eV/Å on a relaxed atom.", "r²SCAN": 2.25, "PBEsol": 2.18, "LAK": 2.36}, {"member": "Σ77 (8-23)[11-2] symmetric tilt boundary, at 72.6°", "r²SCAN": 2.84, "PBEsol": 2.72, "LAK": 3.05}, {"member": "Σ59 (7-13)[11-2] symmetric tilt boundary, at 85.1°", "note": "In the transmission's longer slab r²SCAN leaves a force of 0.14 eV/Å on a relaxed atom.", "r²SCAN": 3.74, "PBEsol": 3.56, "LAK": 4.06}, {"member": "Σ5 (210)[001] symmetric tilt boundary, at 101.5°", "r²SCAN": 3.44, "PBEsol": 3.24, "LAK": 3.84}, {"member": "Σ33 (714)[11-2] symmetric tilt boundary, at 117.0°", "note": "In the transmission's longer slab r²SCAN leaves a force of 0.12 eV/Å on a relaxed atom.", "r²SCAN": 3.72, "PBEsol": 3.51, "LAK": 4.1}, {"member": "Σ7 (321)[-111] symmetric tilt boundary, at 135.6°", "r²SCAN": 3.15, "PBEsol": 3.09, "LAK": 3.33}, {"member": "Σ83 (735)[11-2] symmetric tilt boundary, at 143.8°", "note": "In the transmission's longer slab r²SCAN leaves a force of 0.12 eV/Å on a relaxed atom.", "r²SCAN": 3.33, "PBEsol": 3.19, "LAK": 3.58}, {"member": "Σ29 (423)[11-2] symmetric tilt boundary, at 149.6°", "note": "In the transmission's longer slab r²SCAN leaves a force of 0.12 eV/Å on a relaxed atom.", "r²SCAN": 2.98, "PBEsol": 2.93, "LAK": 3.09}, {"member": "Σ25 (534)[11-2] symmetric tilt boundary, at 156.9°", "r²SCAN": 2.97, "PBEsol": 2.84, "LAK": 3.22}, {"member": "Σ77 (645)[11-2] symmetric tilt boundary, at 161.4°", "note": "In the transmission's longer slab r²SCAN leaves a force of 0.11 eV/Å on a relaxed atom.", "r²SCAN": 3.04, "PBEsol": 2.92, "LAK": 3.27}, {"member": "Σ3 (111)[1-10] symmetric tilt boundary, at 180°", "note": "In r²SCAN, PBEsol and LAK: a crystal's potential in the slab strays from its bulk's by over 0.15 eV somewhere, so the slab may be too short.", "r²SCAN": 1.15, "PBEsol": 1.11, "LAK": 1.22}], "agreement": {"margin": 0.02, "all methods": {"on_each_member's_sign": {"agree": 15, "disagree": 0}, "on_each_pair's_order": {"agree": 99, "disagree": 4, "too_close_to_tell": 2}}, "PBEsol against r²SCAN": {"on_each_member's_sign": {"agree": 15, "disagree": 0}, "on_each_pair's_order": {"agree": 101, "disagree": 0, "too_close_to_tell": 4}, "mean_difference": -0.128, "mean_absolute_difference_as_percent_of_the_mean_size": 4.1, "mean_absolute_difference_in_changes_between_members_as_percent_of_their_mean_size": 8.7}, "LAK against r²SCAN": {"on_each_member's_sign": {"agree": 15, "disagree": 0}, "on_each_pair's_order": {"agree": 101, "disagree": 2, "too_close_to_tell": 2}, "mean_difference": 0.24, "mean_absolute_difference_as_percent_of_the_mean_size": 7.7, "mean_absolute_difference_in_changes_between_members_as_percent_of_their_mean_size": 15.2}}}]}